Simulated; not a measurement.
{"formula": "Zr6Ni16Ge7", "space_group": "Fm-3m", "property": "electron–phonon coupling and superconductivity", "method": {"name": "Harmonic phonons and their coupling to the electrons by linear response in r²SCAN, without spin–orbit coupling, and then the isotropic Eliashberg equations, with an assumed μ* of 0.13, the conventional value (arXiv:cond-mat/9604124), which we take at the phonons' root mean square energy", "program": "dft", "known_error": "In our tests on 39 superconductors it gave 0.3 to 5.5 times the measured transition temperature, and typically 1.3 times, on 20 its λ was typically 1.5 times the value inferred from experiment, and a few metals that hardly superconduct, or don't, got transitions of up to 12 K."}, "notes": ["The mesh of phonons stands for a supercell 12 Å wide. The electrons' smearing of 0.4 eV, with which the phonons were calculated, can hide a weak charge-density wave. For the sums over the Fermi surface, the phonons and their coupling were interpolated onto a much denser mesh.", "A transition temperature of zero means that none was found down to 0.1 K."], "caution": "Some of these results are doubtful; see the notes after them.", "structure": {"cell": {"a": 11.568}, "sites": [["Zr", "24e", 0.2923, 0, 0], ["Ni", "32f", 0.1187, 0.1187, 0.1187], ["Ni", "32f", 0.3306, 0.3306, 0.3306], ["Ge", "4a", 0, 0, 0], ["Ge", "24d", 0, 0.25, 0.25]], "relaxed_in": "r²SCAN", "starting_structure": "a calculated one from the Materials Project"}, "values": {"electron_phonon_coupling_lambda": 0.24, "lambda_by_the_element_that_moves": {"Zr": 0.06, "Ni": 0.13, "Ge": 0.05}, "three_lowest_branches_share_of_lambda_percent": 4, "most_strongly_coupled_share_of_the_zone_that_gives_half_of_lambda_percent": 48, "superconducting_temperature_K": 0.0, "superconducting_temperature_at_other_mu_star_K": {"0.10": 0, "0.16": 0}, "superconducting_temperature_anisotropic_K": 0.0, "sommerfeld_coefficient_with_phonon_enhancement_mJ_per_K2_per_mol_of_formula_units": 42, "states_of_both_spins_at_fermi_level_per_eV_per_atom": 0.5, "plasma_energy_eV": 1.9, "root_mean_square_fermi_speed_1e6_m_per_s": 0.2, "coupling_weighted_logarithmic_mean_phonon_energy_meV": 20, "coupling_weighted_root_mean_square_phonon_energy_meV": 22, "lambda_times_mean_square_phonon_energy_meV2": 110, "phonon_energy_below_which_half_of_lambda_lies_meV": 21, "highest_phonon_energy_meV": 39}, "ground_state": {"method": "r²SCAN", "program": "dft", "energy_above_hull_meV_per_atom": 0, "magnetic_order": "none"}, "notes_on_the_results": {"notes": ["The density of states is averaged over much less than 0.1 eV, and a mean over that range differs from it.", "With an eighth of the points on the mesh for the Fermi surface, λ comes out 1% higher. The full mesh's density of states is within 3% of the converged one. The phonons' own mesh wasn't refined. At q = (0.5, 0.5, 0.5) in the reciprocal axes of the cell that is given, where a distortion would double the primitive cell, the phonons are merely interpolated, so an instability there could be missed."]}, "run_times": {"this_property": ["r²SCAN single point, 2 runs (29 atoms): 8 s (3×3×3 k-mesh) and 44 s (6×6×6 k-mesh) on 4 vCPUs.", "r²SCAN relaxation (29 atoms, 5×5×5 k-mesh, 2 steps): 8 s on 16 vCPUs (AMD EPYC).", "r²SCAN DFPT electron–phonon coupling with its ground state, Boltzmann resistivity and Eliashberg equations (29 atoms, 108 k-points, 4-point q-mesh, 2,048-point fine k- and q-mesh): 2.5 h on 60 vCPUs (Intel Xeon).", "Together these used 150 vCPU-hours."]}}